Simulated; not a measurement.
{"material": "amorphous Ga₀.₆Al₀.₄O₁.₅ on monolayer MoS₂", "family": "amorphous insulators on monolayer channels", "design": {"channel": "MoS2", "host": "Ga", "guest": "Al", "share": 0.4, "nitrogen": 0}, "what": "one periodic stack of amorphous Ga₀.₆Al₀.₄O₁.₅ and monolayer MoS₂, with two interfaces", "formula": "Al22Ga32Mo12H8O85S24", "method": "A stack is periodic, with one perfect trigonal prismatic sheet of 12 formula units between the two faces of a film of the insulator. The film was melted and quenched alone by the learned potential PET-MAD, with every mass set to 25 u, and four hydrogens on each face, which extra anions balance (two H₂O in an oxide). Restraints kept it within 21 Å, the anions apart, and each hydrogen on an anion near its face. That potential, with D3's dispersion, laid the sheet on the film and set the stack's height. Then r²SCAN+rVV10 relaxed its atoms for up to about eight steps at Γ, and r²SCAN at one other k-point lined up the sheet and the film's middle by the potentials at their atoms. The insulator's edges are medians over 6 cells of the glass alone, which PET-MAD quenched and r²SCAN relaxed. They are from PBE0 with 1/ε∞ of exact exchange, in one snapshot of PET-MAD's zero-point and 300 K vibrations. The sheet is cut from the 2H crystal, as r²SCAN+rVV10 relaxes that. Its edges are the free sheet's in HSE06, each moved as spin–orbit coupling moves r²SCAN's. The code is our DFT code, but for the crystal, the spin–orbit shifts and the glass's ε∞, which are VASP's.", "check_against_measurements": {"summary": "This method failed its check, against 20 barriers for holes by photoemission on MoS₂ and WS₂ of one or more layers. A change of insulator was 1.31 eV off (root mean square), where 0.5 was allowed and predicting no change gives 1.28. The values were 1.0 eV off, and the worst, one each of TiO₂ and ZnO, 2.5 eV. Three changes of channel on silica were 0.95 eV off, against 0.57. Six conduction edges by internal photoemission were from 0.4 eV too low to 1.4 eV too high. These figures are from before hydrogen was tethered to the anions in the melt. The channel's gap, which the barrier for electrons subtracts, is unchecked, as are the density, the permittivity and the bonds.", "properties": {}}, "caveats": ["The barriers rest on the dipoles of the film's faces, which the potential and the assumed amount of hydrogen set, and the standard errors leave that out. The potential feels no long-range field, and nothing keeps a film unpolarised. So a stack's barriers are for the film's middle, between faces whose own can differ by 2 eV. An insulator that is grown on a sheet may meet it quite differently, and its screening of the sheet's gap isn't included.", "A stack has a gap if r²SCAN gives it over 0.3 eV at its one k-point. The others are averaged in, and the mean is unsound if they are the majority.", "By our own rule, a cell is partly crystallised if its cations' strongest Bragg peak is over half a perfect crystal's. Glassy ones have 0.15 to 0.4 of it, and some lie between.", "The hybrid's gaps of these glasses can miss those of real films by about 2 eV either way. Silica's is 9.9 eV against a measured 8.9 (Afanas'ev and Stesmans, 2000).", "The quick quench leaves defects in some films, such as molecules of water, or silicon with under four anions."], "this_stack": {"electron_barrier_ev": 0.493, "hole_barrier_ev": 2.802, "r2scan_gap_at_one_k_point_ev": 2.132}, "mean_of_all_stacks": {"electron_barrier_ev": 0.703, "hole_barrier_ev": 2.592, "percent_with_a_gap": 100.0}, "partly_crystallised": false, "strongest_bragg_peak_of_the_cations": 0.171, "closest_pair_across_without_hydrogen": {"atoms": "S–O", "angstrom": 2.99}, "hydrogens_on_no_anion": 0, "oxygens_with_two_or_more_hydrogens": 0, "quench_ps": 15.3, "structure_from_learned_potential": {"lattice_angstrom": [[11.0, 0.0, 0.0], [-5.5, 9.526, 0.0], [0.0, 0.0, 27.265]], "sites_fractional": [["Mo", 0.1824, 0.6675, 0.0605], ["S", 0.8483, 0.3344, 0.0031], ["S", 0.8495, 0.3344, 0.1165], ["Mo", 0.3483, 0.0014, 0.0603], ["S", 0.0163, 0.667, 0.0038], ["S", 0.0153, 0.668, 0.1173], ["Mo", 0.1816, 0.1672, 0.0598], ["S", 0.8482, 0.8339, 0.0034], ["S", 0.8484, 0.8342, 0.1173], ["Mo", 0.3497, 0.5011, 0.0593], ["S", 0.0151, 0.1669, 0.0029], ["S", 0.0161, 0.1685, 0.1169], ["Mo", 0.5157, 0.8343, 0.0603], ["S", 0.1827, 0.5022, 0.0026], ["S", 0.184, 0.5006, 0.1163], ["Mo", 0.5154, 0.3341, 0.06], ["S", 0.1819, 0.0005, 0.0032], ["S", 0.1817, 0.0018, 0.117], ["Mo", 0.6818, 0.6671, 0.0602], ["S", 0.3487, 0.3335, 0.0026], ["S", 0.348, 0.3344, 0.1166], ["Mo", 0.8488, 0.0011, 0.0603], ["S", 0.517, 0.6687, 0.0031], ["S", 0.515, 0.667, 0.117], ["Mo", 0.6812, 0.1669, 0.0601], ["S", 0.3484, 0.8353, 0.0041], ["S", 0.3487, 0.8349, 0.1174], ["Mo", 0.8485, 0.5012, 0.0603], ["S", 0.5149, 0.1671, 0.0032], ["S", 0.5147, 0.1678, 0.1171], ["Mo", 0.0154, 0.8342, 0.0603], ["S", 0.6823, 0.5014, 0.0032], ["S", 0.6817, 0.5007, 0.1172], ["Mo", 0.0165, 0.3344, 0.0596], ["S", 0.6819, 0.0006, 0.0032], ["S", 0.6822, 0.0015, 0.1174], ["O", 0.2399, 0.4048, 0.7391], ["O", 0.6635, 0.9603, 0.5376], ["Al", 0.099, 0.4922, 0.8161], ["Al", 0.1474, 0.7488, 0.7876], ["O", 0.4236, 0.1964, 0.6853], ["Al", 0.8492, 0.6061, 0.319], ["O", 0.0243, 0.3351, 0.4118], ["Ga", 0.2736, 0.0172, 0.7062], ["O", 0.2382, 0.9295, 0.4674], ["O", 0.2, 0.6368, 0.6563], ["Ga", 0.8659, 0.9461, 0.4395], ["Al", 0.5337, 0.6748, 0.62], ["Ga", 0.1134, 0.7465, 0.6666], ["O", 0.0549, 0.0211, 0.427], ["Al", 0.0541, 0.5343, 0.2695], ["Ga", 0.4499, 0.8483, 0.7494], ["O", 0.3711, 0.6606, 0.73], ["O", 0.8105, 0.5399, 0.5533], ["O", 0.5162, 0.6804, 0.8122], ["O", 0.6234, 0.2481, 0.566], ["O", 0.1744, 0.7249, 0.281], ["Ga", 0.0802, 0.3174, 0.3487], ["O", 0.0665, 0.5252, 0.2072], ["O", 0.7015, 0.9238, 0.3261], ["O", 0.518, 0.4353, 0.4065], ["Al", 0.4122, 0.7238, 0.4056], ["O", 0.419, 0.4988, 0.6488], ["Ga", 0.0727, 0.954, 0.5947], ["O", 0.1411, 0.3309, 0.503], ["O", 0.7811, 0.0487, 0.4482], ["O", 0.7545, 0.1628, 0.303], ["O", 0.3543, 0.2622, 0.5917], ["Ga", 0.7884, 0.0734, 0.7387], ["Al", 0.3998, 0.084, 0.4623], ["Al", 0.2785, 0.3362, 0.629], ["O", 0.9284, 0.6982, 0.8978], ["O", 0.0971, 0.5708, 0.7584], ["O", 0.9896, 0.7286, 0.46], ["Al", 0.8391, 0.0627, 0.2934], ["O", 0.1574, 0.5944, 0.4785], ["O", 0.8053, 0.4975, 0.7376], ["O", 0.8344, 0.8431, 0.7331], ["O", 0.6333, 0.7052, 0.5622], ["Ga", 0.5708, 0.0545, 0.5616], ["O", 0.6568, 0.3867, 0.4663], ["Ga", 0.886, 0.6932, 0.4062], ["O", 0.4862, 0.6571, 0.357], ["O", 0.1076, 0.4469, 0.3068], ["O", 0.1259, 0.0722, 0.5403], ["O", 0.39, 0.6627, 0.579], ["O", 0.5346, 0.5079, 0.7475], ["O", 0.5674, 0.2972, 0.7868], ["O", 0.267, 0.5204, 0.8259], ["O", 0.2232, 0.0197, 0.3351], ["Ga", 0.1658, 0.7421, 0.4495], ["Al", 0.3845, 0.7008, 0.8441], ["O", 0.3303, 0.7999, 0.8061], ["Al", 0.8908, 0.7498, 0.8428], ["O", 0.3708, 0.2179, 0.486], ["Ga", 0.6994, 0.7835, 0.7894], ["Ga", 0.8441, 0.2378, 0.4365], ["O", 0.0824, 0.6254, 0.8453], ["O", 0.1763, 0.8204, 0.7264], ["Al", 0.5978, 0.9455, 0.47], ["Ga", 0.4195, 0.1268, 0.3378], ["Ga", 0.2104, 0.8336, 0.3391], ["Al", 0.9852, 0.9479, 0.7742], ["O", 0.1609, 0.9319, 0.648], ["O", 0.4351, 0.9742, 0.3214], ["Ga", 0.1267, 0.0953, 0.3662], ["O", 0.9854, 0.1226, 0.3355], ["O", 0.0075, 0.7427, 0.3492], ["Al", 0.4872, 0.2144, 0.6167], ["O", 0.8853, 0.9082, 0.6061], ["Ga", 0.7641, 0.5542, 0.6185], ["Al", 0.9922, 0.6401, 0.5649], ["O", 0.9556, 0.6428, 0.6304], ["Ga", 0.4749, 0.6434, 0.522], ["O", 0.873, 0.8867, 0.5022], ["O", 0.7361, 0.2086, 0.7304], ["O", 0.7441, 0.672, 0.3015], ["Ga", 0.5561, 0.1905, 0.736], ["O", 0.6036, 0.8256, 0.6542], ["O", 0.4365, 0.0007, 0.7297], ["Ga", 0.6362, 0.3411, 0.3933], ["O", 0.6753, 0.2738, 0.2161], ["O", 0.2583, 0.752, 0.3907], ["Ga", 0.1322, 0.214, 0.7314], ["O", 0.0667, 0.5331, 0.566], ["O", 0.6404, 0.9172, 0.7657], ["Ga", 0.6141, 0.0283, 0.3518], ["O", 0.8927, 0.2124, 0.5883], ["Ga", 0.9709, 0.2287, 0.6471], ["O", 0.8747, 0.0506, 0.2334], ["Ga", 0.7195, 0.3005, 0.28], ["O", 0.4164, 0.7452, 0.9041], ["Al", 0.7714, 0.883, 0.5539], ["O", 0.537, 0.9115, 0.4056], ["Ga", 0.2644, 0.2599, 0.5286], ["Al", 0.1899, 0.5332, 0.7107], ["Ga", 0.0112, 0.3411, 0.546], ["O", 0.1593, 0.0645, 0.7466], ["Al", 0.4993, 0.3902, 0.4686], ["O", 0.1339, 0.2096, 0.6633], ["Ga", 0.3926, 0.4672, 0.3762], ["O", 0.5206, 0.0456, 0.4916], ["O", 0.7903, 0.5187, 0.3774], ["O", 0.8486, 0.0626, 0.6779], ["O", 0.0697, 0.8167, 0.5518], ["O", 0.3052, 0.5314, 0.418], ["Al", 0.3948, 0.5426, 0.7707], ["O", 0.8741, 0.3273, 0.497], ["O", 0.6914, 0.6492, 0.6515], ["O", 0.4918, 0.7536, 0.4702], ["O", 0.7109, 0.2155, 0.3933], ["O", 0.012, 0.3767, 0.6928], ["Al", 0.2176, 0.5708, 0.5994], ["O", 0.1769, 0.3942, 0.5985], ["Ga", 0.7399, 0.3682, 0.5208], ["Al", 0.1568, 0.4494, 0.4545], ["O", 0.8756, 0.4877, 0.2841], ["Ga", 0.6757, 0.7509, 0.3417], ["O", 0.4288, 0.4623, 0.5089], ["O", 0.6219, 0.3884, 0.6433], ["O", 0.4519, 0.1611, 0.404], ["O", 0.9663, 0.1219, 0.7688], ["O", 0.4489, 0.0366, 0.6089], ["O", 0.7816, 0.7842, 0.4016], ["Ga", 0.0683, 0.9179, 0.4931], ["O", 0.2404, 0.2957, 0.3584], ["Al", 0.6695, 0.476, 0.7776], ["O", 0.9442, 0.3355, 0.8039], ["Ga", 0.5535, 0.4785, 0.6834], ["O", 0.7353, 0.6239, 0.8151], ["O", 0.8625, 0.8922, 0.8277], ["O", 0.0387, 0.8233, 0.8026], ["Ga", 0.7824, 0.8665, 0.6682], ["Ga", 0.8882, 0.3924, 0.738], ["O", 0.5798, 0.2944, 0.3221], ["H", 0.2516, 0.7669, 0.2582], ["H", 0.8921, 0.9794, 0.221], ["H", 0.9878, 0.4478, 0.1914], ["H", 0.6537, 0.1804, 0.2072], ["H", 0.0333, 0.6406, 0.873], ["H", 0.9518, 0.2502, 0.7997], ["H", 0.9649, 0.7603, 0.9253], ["H", 0.3983, 0.8145, 0.918]]}, "structure_after_r2scan": {"lattice_angstrom": [[11.0, 0.0, 0.0], [-5.5, 9.526, 0.0], [0.0, 0.0, 27.265]], "sites_fractional": [["Mo", 0.2066, 0.6772, 0.0597], ["S", 0.8734, 0.3451, 0.0019], ["S", 0.8731, 0.3438, 0.1159], ["Mo", 0.3727, 0.0118, 0.0594], ["S", 0.0411, 0.6779, 0.0026], ["S", 0.0402, 0.6785, 0.1168], ["Mo", 0.2066, 0.1781, 0.059], ["S", 0.8732, 0.8449, 0.0022], ["S", 0.8735, 0.8453, 0.1167], ["Mo", 0.3739, 0.5116, 0.0587], ["S", 0.0399, 0.1782, 0.0018], ["S", 0.0404, 0.1786, 0.1164], ["Mo", 0.5405, 0.8447, 0.0594], ["S", 0.2071, 0.5119, 0.0016], ["S", 0.2084, 0.5108, 0.1162], ["Mo", 0.5401, 0.3446, 0.0591], ["S", 0.2061, 0.011, 0.0019], ["S", 0.2062, 0.0118, 0.1166], ["Mo", 0.7067, 0.6781, 0.0595], ["S", 0.3736, 0.3445, 0.0016], ["S", 0.3735, 0.3449, 0.1162], ["Mo", 0.8732, 0.0118, 0.0593], ["S", 0.5413, 0.6787, 0.0019], ["S", 0.5397, 0.6776, 0.1166], ["Mo", 0.7059, 0.1774, 0.059], ["S", 0.3729, 0.8453, 0.0031], ["S", 0.3734, 0.8448, 0.1168], ["Mo", 0.8735, 0.5116, 0.0595], ["S", 0.5394, 0.1776, 0.0017], ["S", 0.539, 0.1776, 0.1161], ["Mo", 0.0401, 0.8448, 0.0593], ["S", 0.7071, 0.5119, 0.0021], ["S", 0.7064, 0.5109, 0.1168], ["Mo", 0.0409, 0.3452, 0.059], ["S", 0.7063, 0.011, 0.0018], ["S", 0.7065, 0.0116, 0.1166], ["O", 0.2336, 0.4004, 0.7382], ["O", 0.6567, 0.9582, 0.5375], ["Al", 0.0923, 0.488, 0.8168], ["Al", 0.1417, 0.7453, 0.7881], ["O", 0.4156, 0.192, 0.6853], ["Al", 0.8462, 0.604, 0.3198], ["O", 0.0183, 0.3319, 0.4126], ["Ga", 0.2672, 0.0128, 0.7065], ["O", 0.232, 0.9285, 0.4679], ["O", 0.192, 0.6327, 0.6566], ["Ga", 0.8606, 0.9456, 0.4395], ["Al", 0.5276, 0.6727, 0.6201], ["Ga", 0.106, 0.7428, 0.6669], ["O", 0.0499, 0.0209, 0.4275], ["Al", 0.0517, 0.5318, 0.2705], ["Ga", 0.4437, 0.8443, 0.7489], ["O", 0.3636, 0.6564, 0.7296], ["O", 0.8042, 0.5366, 0.5534], ["O", 0.5099, 0.6769, 0.8114], ["O", 0.6174, 0.2451, 0.5667], ["O", 0.1681, 0.7238, 0.2807], ["Ga", 0.0753, 0.3159, 0.3495], ["O", 0.0654, 0.5128, 0.2091], ["O", 0.6972, 0.9225, 0.326], ["O", 0.5129, 0.4347, 0.4067], ["Al", 0.4066, 0.7228, 0.4058], ["O", 0.4134, 0.4962, 0.6485], ["Ga", 0.066, 0.9522, 0.5953], ["O", 0.1363, 0.3304, 0.5033], ["O", 0.7755, 0.0476, 0.4485], ["O", 0.7497, 0.1623, 0.304], ["O", 0.3475, 0.2595, 0.5919], ["Ga", 0.7819, 0.0709, 0.739], ["Al", 0.3935, 0.0829, 0.4622], ["Al", 0.2718, 0.333, 0.6296], ["O", 0.9324, 0.7013, 0.897], ["O", 0.0883, 0.5653, 0.7586], ["O", 0.9837, 0.7278, 0.4604], ["Al", 0.8348, 0.063, 0.2939], ["O", 0.1495, 0.5929, 0.4783], ["O", 0.797, 0.4937, 0.7368], ["O", 0.828, 0.8387, 0.7329], ["O", 0.6274, 0.7045, 0.5623], ["Ga", 0.5625, 0.0514, 0.5613], ["O", 0.6493, 0.3827, 0.4667], ["Ga", 0.8799, 0.6923, 0.4065], ["O", 0.4816, 0.6566, 0.3576], ["O", 0.11, 0.4534, 0.3104], ["O", 0.1192, 0.0707, 0.5408], ["O", 0.3833, 0.6594, 0.5792], ["O", 0.5278, 0.5046, 0.7471], ["O", 0.5605, 0.2937, 0.7866], ["O", 0.2609, 0.5166, 0.8249], ["O", 0.218, 0.0183, 0.3355], ["Ga", 0.1597, 0.7416, 0.4493], ["Al", 0.3784, 0.6964, 0.8438], ["O", 0.3244, 0.7955, 0.8055], ["Al", 0.8839, 0.7454, 0.843], ["O", 0.3643, 0.2165, 0.4861], ["Ga", 0.6929, 0.7803, 0.7892], ["Ga", 0.8377, 0.2362, 0.4369], ["O", 0.0793, 0.6231, 0.8457], ["O", 0.171, 0.816, 0.7267], ["Al", 0.5918, 0.9444, 0.4699], ["Ga", 0.4144, 0.1254, 0.3379], ["Ga", 0.2064, 0.8326, 0.3389], ["Al", 0.9785, 0.9432, 0.7742], ["O", 0.1529, 0.9282, 0.6485], ["O", 0.4297, 0.9726, 0.3218], ["Ga", 0.1228, 0.0947, 0.3667], ["O", 0.9809, 0.1213, 0.3361], ["O", 0.0035, 0.7414, 0.3501], ["Al", 0.4793, 0.2106, 0.6171], ["O", 0.8787, 0.9065, 0.6061], ["Ga", 0.758, 0.5498, 0.6188], ["Al", 0.986, 0.6378, 0.5647], ["O", 0.9493, 0.6402, 0.6302], ["Ga", 0.4689, 0.6423, 0.5221], ["O", 0.8668, 0.8856, 0.5022], ["O", 0.7304, 0.2065, 0.7307], ["O", 0.7384, 0.6673, 0.3029], ["Ga", 0.5502, 0.1877, 0.7358], ["O", 0.5963, 0.822, 0.6551], ["O", 0.431, 0.998, 0.73], ["Ga", 0.6306, 0.3402, 0.3935], ["O", 0.6748, 0.2776, 0.2164], ["O", 0.2538, 0.7519, 0.391], ["Ga", 0.1256, 0.209, 0.7317], ["O", 0.0608, 0.5309, 0.566], ["O", 0.6343, 0.914, 0.7654], ["Ga", 0.609, 0.0267, 0.3517], ["O", 0.8871, 0.2087, 0.5883], ["Ga", 0.9643, 0.2252, 0.6474], ["O", 0.8711, 0.0557, 0.234], ["Ga", 0.7159, 0.3002, 0.2804], ["O", 0.4116, 0.7387, 0.9037], ["Al", 0.7655, 0.8822, 0.554], ["O", 0.5325, 0.9102, 0.4055], ["Ga", 0.2582, 0.258, 0.529], ["Al", 0.1825, 0.5289, 0.7109], ["Ga", 0.0049, 0.3386, 0.5462], ["O", 0.1528, 0.0596, 0.747], ["Al", 0.4933, 0.389, 0.4688], ["O", 0.1267, 0.2045, 0.6633], ["Ga", 0.3875, 0.4672, 0.3766], ["O", 0.5149, 0.0452, 0.4914], ["O", 0.7864, 0.5169, 0.3785], ["O", 0.8411, 0.0596, 0.678], ["O", 0.0628, 0.8149, 0.5523], ["O", 0.3, 0.5301, 0.4187], ["Al", 0.3876, 0.5383, 0.7704], ["O", 0.8675, 0.3246, 0.4975], ["O", 0.686, 0.6468, 0.6513], ["O", 0.4846, 0.7528, 0.4705], ["O", 0.704, 0.2138, 0.394], ["O", 0.0051, 0.3733, 0.6927], ["Al", 0.211, 0.5678, 0.5997], ["O", 0.1702, 0.3914, 0.5993], ["Ga", 0.7329, 0.3647, 0.5211], ["Al", 0.1509, 0.4484, 0.4548], ["O", 0.8736, 0.4862, 0.2852], ["Ga", 0.6705, 0.7496, 0.3415], ["O", 0.4237, 0.4611, 0.5095], ["O", 0.6146, 0.3847, 0.6434], ["O", 0.4451, 0.1599, 0.404], ["O", 0.9595, 0.1166, 0.7685], ["O", 0.4396, 0.0326, 0.6087], ["O", 0.7763, 0.7837, 0.4018], ["Ga", 0.0618, 0.9163, 0.4937], ["O", 0.2359, 0.2944, 0.3593], ["Al", 0.6621, 0.4728, 0.7774], ["O", 0.937, 0.3317, 0.8047], ["Ga", 0.5484, 0.4772, 0.6831], ["O", 0.7278, 0.6195, 0.8152], ["O", 0.8556, 0.8877, 0.8273], ["O", 0.0313, 0.8178, 0.8026], ["Ga", 0.7758, 0.8638, 0.6684], ["Ga", 0.8825, 0.3906, 0.7382], ["O", 0.5747, 0.2929, 0.3221], ["H", 0.2385, 0.7678, 0.2556], ["H", 0.9393, 0.0355, 0.2205], ["H", 0.9812, 0.4488, 0.1917], ["H", 0.6578, 0.1871, 0.2054], ["H", 0.0316, 0.6386, 0.8736], ["H", 0.9429, 0.2455, 0.8016], ["H", 0.8754, 0.6647, 0.9257], ["H", 0.392, 0.8045, 0.9198]]}, "definitions": "The barrier for holes is the channel's valence edge less the insulator's, and that for electrons is the insulator's conduction edge less the channel's. By our own rule, the glass's valence edge passes over one filled level for every 20 anions, which in oxides usually puts it 0.2 to 0.7 eV under the highest, and with nitrogen can put it further. Its conduction edge passes over up to as many empty levels that are spread over fewer than ten atoms.", "run_times": ["r²SCAN and HSE06 on the channel in our DFT code, 2 runs (3 to 12 atoms): 8 to 30 s each on 16 vCPUs (AMD EPYC, Intel Xeon).", "melt, quench and vibrations of the glass with PET-MAD, 6 runs (125 atoms): 1,431 to 3,516 s each on 4 vCPUs (AMD EPYC, Intel Xeon).", "r²SCAN relaxation of the glass in our DFT code, 6 runs (125 atoms): 185 to 654 s each on 16 vCPUs (AMD EPYC, Intel Xeon).", "levels of the glass in our DFT code, once with HSE06 and twice with dielectric-dependent PBE0, 6 runs (125 atoms): 289 to 630 s each on 16 vCPUs (AMD EPYC, Intel Xeon).", "melt and quench of the film with PET-MAD, 16 runs (147 atoms): 2,215 to 3,009 s each on 4 vCPUs (AMD EPYC).", "relaxation of the sheet on the film with PET-MAD and D3, 16 runs (183 atoms): 546 to 911 s each on 4 vCPUs (AMD EPYC).", "r²SCAN+rVV10 relaxation of the stack in our DFT code, 16 runs (183 atoms): 69 to 355 s each on 16 vCPUs (AMD EPYC, Intel Xeon)."]}